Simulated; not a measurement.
{"formula": "HfZr2Ni4Bi2Sb2", "space_group": "I-42m", "property": "electric field gradients and quadrupole couplings", "method": {"name": "r²SCAN", "program": "our DFT code", "known_error": "In our tests on 74 crystals, 83 quadrupole couplings of various elements lay typically 10% from the measured ones, and within 25% four times in five, though small ones can be far off."}, "notes": ["The gradients are for atoms at rest. Vzz is the tensor's principal value of largest size. A coupling is the size of eQVzz/h, for the isotope's tabulated quadrupole moment Q (Stone, IAEA, INDC(NDS)-0833, 2021, and for Bi arXiv:2503.19488). The gradients are calculated with harder PAW data than usual, which can change the gradients at elements other than Bi by about a tenth.", "Spin–orbit coupling is left out, which can move the gradients at and beside Hf, Bi and Sb. In our tests it moved some heavy elements' by next to nothing, and Bi's in Bi₂Se₃ by over half.", "The gradient at Ni is less sure than the known error says. In our repeats of gradients over 0.3 × 10²¹ V/m² that passed our other checks, our DFT code's and VASP's sizes differed by over a quarter at 17 of 48 sites of Ni and 12 of 44 of Ir, against 4% of all others.", "The remaining notes are on the crystal's structure and ground state.", "Without spin–orbit coupling, the gap in r²SCAN of a compound of Pb, Bi or Po can be far wider than the real one, as it is in PbTe and Bi₂Te₃."], "caution": "Some of these results are doubtful; see the notes after them.", "values": {"sites": {"Hf": {"Vzz_1e21_V_per_m2": -3.83, "asymmetry": 0.0, "isotope": "177Hf", "quadrupole_coupling_size_MHz": 312, "highest_NQR_line_MHz": 66.9}, "Zr": {"Vzz_1e21_V_per_m2": 0.69, "asymmetry": 0.0, "isotope": "91Zr", "quadrupole_coupling_size_MHz": 2.92, "highest_NQR_line_MHz": 0.877}, "Ni": {"Vzz_1e21_V_per_m2": -3.06, "asymmetry": 0.31, "isotope": "61Ni", "quadrupole_coupling_size_MHz": 12.0, "highest_NQR_line_MHz": 6.09}, "Bi": {"Vzz_1e21_V_per_m2": 21.3, "asymmetry": 0.39, "Vzz_axis": "at right angles to c", "isotope": "209Bi", "quadrupole_coupling_size_MHz": 217, "highest_NQR_line_MHz": 35.7}, "Sb": {"Vzz_1e21_V_per_m2": -8.49, "asymmetry": 0.81, "isotope": "121Sb", "quadrupole_coupling_size_MHz": 111, "highest_NQR_line_MHz": 30.4}}}, "structure": {"cell": {"a": 6.109, "c": 12.193}, "sites": [["Hf", "2a", 0, 0, 0], ["Zr", "4d", 0, 0.5, 0.25], ["Ni", "8i", 0.2371, 0.2371, 0.1327], ["Bi", "4c", 0, 0.5, 0], ["Sb", "4e", 0, 0, 0.2616]], "relaxed_in": "r²SCAN", "starting_structure": "a calculated one from the Open Quantum Materials Database"}, "ground_state": {"method": "r²SCAN", "program": "our DFT code", "energy_above_hull_meV_per_atom": 0, "magnetic_order": "none"}, "repeats": [{"of": "a calculation of field gradients", "report": ["Electric field gradients at Bi, by VASP in r²SCAN, for the crystal at rest. Vzz is the tensor's principal value of largest size, in 10²¹ V/m², and η its asymmetry. C_Q is the size of eQVzz/h, for ²⁰⁹Bi, which has spin 9/2 and Q = −422 mb. Every atom is held where it was in our DFT code's calculation of the field gradients.", "Bi: Vzz = +19.2 at right angles to c and η = 0.43, so ²⁰⁹Bi has C_Q = 196 MHz and its highest NQR line at 32.2 MHz.", "Vzz at other sites: Hf −3.44, Zr +0.68, Ni −2.29, Sb −7.76 (with η = 0.82, so of unsure sign).", "Spin–orbit coupling is left out, which can move the gradients at and beside Hf, Bi and Sb.", "In our tests in r²SCAN, gradients of over 10²¹ V/m² differed between the two codes by 2.5% in the median, and by 14% or more at one site in ten. At Bi, our DFT code's come from harder PAW data than its usual ones.", "The number of sites follows from the structure, which the repeat holds, so it isn't checked."]}], "notes_on_the_results": {"notes": ["By Löwdin's projections, Bi's p orbital along the axis of Vzz holds 1.23 electrons, and the two across it 1.26 each on average. These counts move charge from anions to cations, so they compare only between sites with like neighbours, and to about 0.03 electron. In our tests an imbalance of under 0.2 electron followed the gradient poorly.", "Where the asymmetry is near 1, Vzz's sign and axis say little."]}, "run_times": {"this_property": ["Our DFT code, r²SCAN single point with electric field gradients (11 atoms, 200 k-points, 800 eV cutoff): 79 s on 4 vCPUs (AMD EPYC).", "Our DFT code, r²SCAN single point (11 atoms, 200 k-points): 42 s on 4 vCPUs (AMD EPYC).", "Together these used 8.1 vCPU-minutes."]}}